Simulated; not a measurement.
{"formula": "Mg3TiCo2", "space_group": "Fd-3m", "property": "relaxed structure and formation energy", "method": {"name": "r²SCAN", "program": "dft", "known_error": "On magnetic metals in our tests, it missed measured formation enthalpies by 0.08 eV per atom and volumes by 2% on average. Its competing phases and elements may have used any of our builds. Put on one zero, their energies agreed within 0.13 meV per atom in nine of ten, but about one magnetic run in fifty ended in another state."}, "notes": ["A learned potential took the relaxation's first steps, and DFT finished it. No distortion of lower symmetry was looked for, except any that an order of spins or orbitals brings, so the crystal may be unstable against one.", "The hull is built from a list of measured and predicted phases of these elements, in the same method. Most of those were relaxed by a learned potential and then loosely by DFT, which in a few left the potential's cell as it was.", "In our tests the cohesive energies of 22 transition metals missed by 0.4 eV per atom on average, and a compound carries its elements' errors in proportion.", "The states at the Fermi level are averaged over about 0.1 eV.", "The formation energy is relative to hcp Mg, ω-Ti (lower in r²SCAN than its usual form) and ferromagnetic fcc Co (lower in r²SCAN than its usual form).", "Our list of phases has no other structure of this formula, so none was compared.", "r²SCAN puts the magnetic metals Cr, Fe and Co too low in energy beside many of their compounds, so one that has been made can seem unstable, most of all where that element is among its competing phases. In our tests, the formation energies of CoSb, Co₂P, Zr₂Co, HfCo₂, FeGe, FeSi and Cr₃Si lay about 0.1 to 0.2 eV per atom above measured ones, but those of Pt's alloys with Cr or Fe (CrPt₃, FePt, FePt₃ and Fe₃Pt) lay about as far below.", "r²SCAN can give a metal moments that are too large, or that the real one lacks, and can choose the wrong order."], "structure": {"origin_choice": 2, "cell": {"a": 11.577}, "sites": [["Mg", "48f", 0.4301, 0.125, 0.125], ["Ti", "16c", 0, 0, 0], ["Co", "32e", 0.2061, 0.2061, 0.2061]], "relaxed_in": "r²SCAN", "before_relaxation": {"source": "a guess, made by putting other elements into another crystal's structure, and relaxing or resizing it with learned potentials", "space_group": "Fd-3m", "origin_choice": 2, "cell": {"a": 11.579}, "sites": [["Mg", "48f", 0.4304, 0.125, 0.125], ["Ti", "16c", 0, 0, 0], ["Co", "32e", 0.2026, 0.2026, 0.2026]]}}, "values": {"formation_energy_eV_per_atom": -0.045, "energy_above_hull_meV_per_atom": 93, "cohesive_energy_eV_per_atom": 3.26, "band_gap_eV": 0.0, "states_at_fermi_level_per_eV_per_atom": 0.51, "unenhanced_sommerfeld_coefficient_mJ_per_K2_per_mol_of_atoms": 1.21, "density_g_per_cm3": 4.09, "volume_Å3_per_atom": 16.16, "magnetic_order": "antiferromagnetic", "kind_of_order_is_decided_in_this_method": true, "net_moment_μB_per_formula_unit": 0.0, "dimensions_of_bonding": 3, "is_polar": false, "nearest_neighbours_Å": {"Ti–Co": 2.49, "Mg–Co": 2.78}, "neighbours": {"Mg": "4 Co (2 at 2.78 and 2 at 2.91 Å), 2 Ti at 2.92 Å and 8 Mg (4 at 3.03 and 4 at 3.19 Å)", "Ti": "6 Co at 2.49 Å and 6 Mg at 2.92 Å [icosahedron]", "Co": "3 Ti at 2.49 Å, 3 Co at 2.65 Å and 6 Mg (3 at 2.78 and 3 at 2.91 Å) [icosahedron]"}, "lowest_mixture_of_other_formulas": [{"formula": "Mg", "share_of_atoms": 0.467}, {"formula": "MgTi5Co6", "space_group": "Immm", "share_of_atoms": 0.4, "formation_energy_eV_per_atom": -0.345, "structure_is_from": "Alexandria"}, {"formula": "Co", "share_of_atoms": 0.133}], "energy_above_that_mixture_meV_per_atom": 93}, "notes_on_the_results": {"notes": ["The relaxed crystal is itself among the listed phases, one built by analogy with a form of Mg₃TiNi₂."]}, "run_times": {"relaxation_and_ground_state": ["The learned potential PET-OMat, first guess at the structure, which DFT may not use (24 atoms): 9 s on 4 vCPUs (AMD EPYC).", "r²SCAN single point (24 atoms, 3×3×3 k-mesh, spin-polarised): 64 s on 4 vCPUs (Intel Xeon).", "r²SCAN single point (24 atoms, 5×5×5 k-mesh, spin-polarised, light settings): 13 s on 16 vCPUs (Intel Xeon).", "r²SCAN relaxation, 2 runs (24 atoms, 5×5×5 k-mesh, spin-polarised): 17 s (6 steps) and 49 s (5 steps) on 16 vCPUs (Intel Xeon).", "r²SCAN single point (24 atoms, 5×5×5 k-mesh, light settings): 22 s on 4 vCPUs (Intel Xeon).", "r²SCAN single point, 30 runs (spin-polarised): from 12 s to 2.2 min (both of those: 24 atoms, 5×5×5 k-mesh, light settings) on 16 vCPUs, summing to 30 min.", "r²SCAN single point with band energies (24 atoms, 6×6×6 k-mesh, bands at 29 k-points, spin-polarised): 47 s on 16 vCPUs (Intel Xeon).", "Together these used 8.7 vCPU-hours."]}}